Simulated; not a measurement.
{"series": "Binding of F⁻, to give V(III) with n × fluoride, at a net charge of +3 − n", "what_changes": "the number of ligands, n", "about": "These values are gathered from the members' own records, and the series may have further members that aren't given here. A pair of members is compared in the methods that have both. The methods disagree on it if two put it in opposite orders, each by more than any stated margin, and it's otherwise too close to tell if one is within that margin. Signs are counted likewise. A percentage is null where the mean size is within the margin. Agreement between methods doesn't show that they're right.", "quantities": [{"quantity": "log₁₀ K of binding, with 12 outer waters", "methods_and_checks": ["Single points in def2-TZVPD and SMD water, with any CCSD(T) in a local approximation (DLPNO) and near its basis limit, on B3LYP-D4's structures and vibrations of the lowest forms that a learned potential proposed, at 25 °C. Any CCSD(T) has ωB97M-V's outer waters. All methods share their arrangements, which scatter by about 6 kJ/mol a solute, so small differences between members may be chance. Against 553 binding constants that were measured, or follow from measured constants, ωB97M-V's values with 12 outer waters were 2.5 powers of ten off on average (50% of their mean size), with a mean error of +1.8. The other methods' average misses were: PBE0-D3(BJ) 3.3, r²SCAN-D4 2.9, CCSD(T) 2.5 (on 131). Between like-charged cases that differ only in the ion or the ligand, the 2741 changes were off by 67% of their measured mean size, and 92% of the 1754 of a power of ten or more had the right sign. Within one oxidation state, the 2708 changes were off by 67% of their measured mean size, and 92% of the 1736 of a power of ten or more had the right sign. The check of ωB97M-V, whose marks were 2 powers of ten, 50% and 85%, was missed."], "members": [{"member": "n = 1", "note": "[V(H₂O)₆]³⁺ + F⁻ ⇌ [VF(H₂O)₅]²⁺ + H₂O.", "ωB97M-V": 4.2, "PBE0-D3(BJ)": 3.8, "r²SCAN-D4": 4.1}, {"member": "n = 2", "note": "[VF(H₂O)₅]²⁺ + F⁻ ⇌ [VF₂(H₂O)₄]⁺ + H₂O.", "ωB97M-V": 5.7, "PBE0-D3(BJ)": 5.8, "r²SCAN-D4": 6.0}, {"member": "n = 3", "note": "[VF₂(H₂O)₄]⁺ + F⁻ ⇌ [VF₃(H₂O)₃] + H₂O.", "ωB97M-V": 0.9, "PBE0-D3(BJ)": 0.1, "r²SCAN-D4": 0.1}, {"member": "n = 4", "note": "[VF₃(H₂O)₃] + F⁻ ⇌ [VF₄(H₂O)₂]⁻ + H₂O.", "ωB97M-V": 2.0, "PBE0-D3(BJ)": 1.5, "r²SCAN-D4": 1.2}, {"member": "n = 5", "note": "[VF₄(H₂O)₂]⁻ + F⁻ ⇌ [VF₅(H₂O)]²⁻ + H₂O.", "ωB97M-V": 1.3, "PBE0-D3(BJ)": 0.4, "r²SCAN-D4": 1.6}, {"member": "n = 6", "note": "[VF₅(H₂O)]²⁻ + F⁻ ⇌ [VF₆]³⁻ + H₂O.", "ωB97M-V": -3.7, "PBE0-D3(BJ)": -4.6, "r²SCAN-D4": -4.9}], "agreement": {"margin": 0.5, "all methods": {"on_each_member's_sign": {"agree": 4, "disagree": 0, "too_close_to_tell": 2}, "on_each_pair's_order": {"agree": 13, "disagree": 0, "too_close_to_tell": 2}}, "PBE0-D3(BJ) against ωB97M-V": {"on_each_member's_sign": {"agree": 4, "disagree": 0, "too_close_to_tell": 2}, "on_each_pair's_order": {"agree": 14, "disagree": 0, "too_close_to_tell": 1}, "mean_difference": -0.567, "mean_absolute_difference_as_percent_of_the_mean_size": 20.2, "mean_absolute_difference_in_changes_between_members_as_percent_of_their_mean_size": 11.8}, "r²SCAN-D4 against ωB97M-V": {"on_each_member's_sign": {"agree": 5, "disagree": 0, "too_close_to_tell": 1}, "on_each_pair's_order": {"agree": 13, "disagree": 0, "too_close_to_tell": 2}, "mean_difference": -0.383, "mean_absolute_difference_as_percent_of_the_mean_size": 19.7, "mean_absolute_difference_in_changes_between_members_as_percent_of_their_mean_size": 20.0}}}, {"quantity": "log₁₀ K of binding, with no outer waters", "methods_and_checks": ["Single points in def2-TZVPD and SMD water, with any CCSD(T) in a local approximation (DLPNO) and near its basis limit, on B3LYP-D4's structures and vibrations of the lowest forms that a learned potential proposed, at 25 °C. Each species' form was chosen by ωB97M-V, allowing for outer waters, and so needn't be its lowest without them, or in another method. Against 553 binding constants that were measured, or follow from measured constants, ωB97M-V's values with no outer waters were 9.3 powers of ten off on average (185% of their mean size), with a mean error of +9.3. The other methods' average misses were: PBE0-D3(BJ) 10.0, r²SCAN-D4 10.1, LC-ωPBE-D3(BJ) 10.4, CCSD(T) 9.1 (on 188). Between like-charged cases that differ only in the ion or the ligand, the 2741 changes were off by 121% of their measured mean size, and 93% of the 1754 of a power of ten or more had the right sign. Within one oxidation state, the 2708 changes were off by 120% of their measured mean size, and 93% of the 1736 of a power of ten or more had the right sign. The check of ωB97M-V, whose marks were 2 powers of ten, 50% and 85%, was missed."], "members": [{"member": "n = 1", "note": "[V(H₂O)₆]³⁺ + F⁻ ⇌ [VF(H₂O)₅]²⁺ + H₂O.", "ωB97M-V": 26.0, "PBE0-D3(BJ)": 26.1, "r²SCAN-D4": 28.1, "LC-ωPBE-D3(BJ)": 25.3}, {"member": "n = 2", "note": "[VF(H₂O)₅]²⁺ + F⁻ ⇌ [VF₂(H₂O)₄]⁺ + H₂O.", "ωB97M-V": 21.8, "PBE0-D3(BJ)": 21.8, "r²SCAN-D4": 23.3, "LC-ωPBE-D3(BJ)": 21.0}, {"member": "n = 3", "note": "[VF₂(H₂O)₄]⁺ + F⁻ ⇌ [VF₃(H₂O)₃] + H₂O.", "ωB97M-V": 19.0, "PBE0-D3(BJ)": 18.9, "r²SCAN-D4": 20.2, "LC-ωPBE-D3(BJ)": 18.1}, {"member": "n = 4", "note": "[VF₃(H₂O)₃] + F⁻ ⇌ [VF₄(H₂O)₂]⁻ + H₂O.", "ωB97M-V": 13.6, "PBE0-D3(BJ)": 13.3, "r²SCAN-D4": 13.7, "LC-ωPBE-D3(BJ)": 12.5}, {"member": "n = 5", "note": "[VF₄(H₂O)₂]⁻ + F⁻ ⇌ [VF₅(H₂O)]²⁻ + H₂O.", "ωB97M-V": 9.1, "PBE0-D3(BJ)": 8.8, "r²SCAN-D4": 10.0, "LC-ωPBE-D3(BJ)": 8.7}, {"member": "n = 6", "note": "[VF₅(H₂O)]²⁻ + F⁻ ⇌ [VF₆]³⁻ + H₂O.", "ωB97M-V": 6.2, "PBE0-D3(BJ)": 5.6, "r²SCAN-D4": 5.7, "LC-ωPBE-D3(BJ)": 5.2}], "agreement": {"margin": 0.5, "all methods": {"on_each_member's_sign": {"agree": 6, "disagree": 0}, "on_each_pair's_order": {"agree": 15, "disagree": 0}}, "PBE0-D3(BJ) against ωB97M-V": {"on_each_member's_sign": {"agree": 6, "disagree": 0}, "on_each_pair's_order": {"agree": 15, "disagree": 0}, "mean_difference": -0.2, "mean_absolute_difference_as_percent_of_the_mean_size": 1.5, "mean_absolute_difference_in_changes_between_members_as_percent_of_their_mean_size": 3.2}, "r²SCAN-D4 against ωB97M-V": {"on_each_member's_sign": {"agree": 6, "disagree": 0}, "on_each_pair's_order": {"agree": 15, "disagree": 0}, "mean_difference": 0.883, "mean_absolute_difference_as_percent_of_the_mean_size": 6.6, "mean_absolute_difference_in_changes_between_members_as_percent_of_their_mean_size": 12.3}, "LC-ωPBE-D3(BJ) against ωB97M-V": {"on_each_member's_sign": {"agree": 6, "disagree": 0}, "on_each_pair's_order": {"agree": 15, "disagree": 0}, "mean_difference": -0.817, "mean_absolute_difference_as_percent_of_the_mean_size": 5.1, "mean_absolute_difference_in_changes_between_members_as_percent_of_their_mean_size": 3.2}}}, {"quantity": "the product's shortest bond from the centre to that ligand, in Å", "methods_and_checks": ["B3LYP-D4 in C-PCM water, with no outer waters. Each species' form was chosen by ωB97M-V, allowing for outer waters, and so needn't be its lowest without them, or in another method."], "members": [{"member": "n = 1", "note": "In [VF(H₂O)₅]²⁺.", "B3LYP-D4": 1.816}, {"member": "n = 2", "note": "In [VF₂(H₂O)₄]⁺.", "B3LYP-D4": 1.83}, {"member": "n = 3", "note": "In [VF₃(H₂O)₃].", "B3LYP-D4": 1.851}, {"member": "n = 4", "note": "In [VF₄(H₂O)₂]⁻.", "B3LYP-D4": 1.896}, {"member": "n = 5", "note": "In [VF₅(H₂O)]²⁻.", "B3LYP-D4": 1.93}, {"member": "n = 6", "note": "In [VF₆]³⁻.", "B3LYP-D4": 1.972}]}]}